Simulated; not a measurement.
{"formula": "NaBa5Pd2", "space_group": "Immm", "property": "electric field gradients and quadrupole couplings", "method": {"name": "r²SCAN", "program": "dft", "known_error": "In our tests on 74 crystals, none a known magnet or with a U, 83 quadrupole couplings lay typically 10% from the measured ones, but small ones can be far off, and in four salts with nearly degenerate d orbitals Fe's Mössbauer splittings were mostly 1.6 to 3 times too large."}, "notes": ["The gradients are those of the magnetic state, whose order, uneven filling of the orbitals or slight distortion can give a site a gradient or an asymmetry that the structure's symmetry forbids."], "caution": "Some of these results are doubtful; see the notes after them.", "values": {"sites": null}, "structure": {"cell": {"a": 4.831, "b": 8.344, "c": 17.788}, "sites": [["Na", "2a", 0, 0, 0], ["Ba", "2d", 0.5, 0, 0.5], ["Ba", "8l", 0, 0.252, 0.3392], ["Pd", "4j", 0.5, 0, 0.3145]], "relaxed_in": "r²SCAN", "starting_structure": "a calculated one from the Alexandria database"}, "ground_state": {"method": "r²SCAN", "program": "dft", "energy_above_hull_meV_per_atom": 24, "magnetic_order": "ferromagnetic", "kind_of_order_is_decided_in_this_method": false}, "notes_on_the_results": {"notes": ["The gradients are for atoms at rest. Vzz is the tensor's principal value of largest size, in 10²¹ V/m², and η its asymmetry. C_Q is the size of eQVzz/h, for ²³Na, which has spin 3/2 and Q = +104 mb (Stone, IAEA, INDC(NDS)-0833, 2021). A site's number counts its element's sites in the structure's order. None is given as a value, since a gradient at Na didn't settle.", "The gradient at Na didn't settle, since its Vzz of about +0.04 changes by 0.10 on a coarser mesh of k-points.", "Vzz at other sites: Ba1 −7.82, Ba2 +3.69, Pd −1.98.", "At another element's site that isn't called unsure, a coarser mesh of k-points may change the gradient by up to a quarter, or by 0.04 × 10²¹ V/m² where it is small.", "The remaining notes are on the crystal's structure and ground state.", "The magnetic order is undecided, since no order with opposed spins was tried. DFT often gives a metal weak moments that the real one lacks, so this one's may not be real."]}, "run_times": {"this_property": ["r²SCAN single point with electric field gradients, 2 runs (8 atoms, spin-polarised): 91 s (1,080 k-points) and 2.1 min (512 k-points) on 16 vCPUs."]}}